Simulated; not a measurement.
{"formula": "MnFe2Pd9", "space_group": "P4/mmm", "property": "magnetic ground state among collinear orders", "method": {"name": "r²SCAN", "program": "dft", "known_error": "On metals of V to Ni other than oxides and halides in our tests, it told rightly whether a magnet has a net moment or is an antiferromagnet in 82 of 96, made strong magnets' net moments 14% too large on average, and gave moments to 13 of 22 that have no magnetic order. Its competing phases and elements may have used any of our builds. Put on one zero, their energies agreed within 0.13 meV per atom in nine of ten, but about one magnetic run in fifty ended in another state."}, "notes": ["The moments are spins alone, and a site's is that within a sphere whose radius is about 0.4 of its atom's shortest bond.", "A label such as Pd1 counts that element's sites, in the structure's order.", "Moments that are too large can reverse the polarisation's sign, as they do in iron.", "r²SCAN puts the magnetic metals Cr, Fe and Co too low in energy beside many of their compounds, so one that has been made can seem unstable, most of all where that element is among its competing phases.", "In our tests r²SCAN made most magnetic metals' net moments too large, a few by over half. A weak moment can be several times too large, and even a large one may not be real."], "caution": "Some of these results are doubtful; see the notes after them.", "values": {"magnetic_order": "ferromagnetic", "kind_of_order_is_decided_in_this_method": true, "net_moment_μB_per_formula_unit": 13.77, "magnetisation_T": 0.92, "site_moments_μB": {"Mn": 4.14, "Fe": 3.55, "Pd1": 0.28, "Pd2": 0.35, "Pd3": 0.34, "Pd4": 0.32}, "spin_polarisation_at_fermi_level_percent": -52, "list_of_orders": [{"order": "parallel spins", "energy_meV_per_magnetic_atom": 0}, {"order": "spins opposed in none of the Fe–Mn pairs at 3.87 Å, none of the Mn–Mn pairs at 3.87 Å and all of the Fe–Fe pairs at 3.89 Å", "energy_meV_per_magnetic_atom": 36}, {"order": "Fe opposed to Mn (spins opposed in all of the Fe–Mn pairs at 3.87 Å, none of the Mn–Mn pairs at 3.87 Å and none of the Fe–Fe pairs at 3.89 Å)", "energy_meV_per_magnetic_atom": 67}]}, "structure": {"cell": {"a": 3.871, "c": 11.627}, "sites": [["Mn", "1a", 0, 0, 0], ["Fe", "2g", 0, 0, 0.3327], ["Pd", "1c", 0.5, 0.5, 0], ["Pd", "2e", 0, 0.5, 0.5], ["Pd", "2h", 0.5, 0.5, 0.3353], ["Pd", "4i", 0, 0.5, 0.1708]], "relaxed_in": "r²SCAN", "starting_structure": "a calculated one from the Alexandria database"}, "ground_state": {"method": "r²SCAN", "program": "dft", "energy_above_hull_meV_per_atom": 1}, "notes_on_the_results": {"notes": ["By their coarse meshes of k-points, the list's energies can be several meV off.", "The polarisation is averaged over about 0.1 eV, and is negative since it favours the minority spin.", "This is the lowest state found from 14 collinear starts. The list's distances and energies, per Mn or Fe atom, are from rougher runs with fewer k-points, on the structure relaxed from parallel spins. With the two compared states relaxed and with the full k-points, the best other state lies 49 meV per Mn or Fe atom higher. The list leaves out further states, from +87 up."]}}